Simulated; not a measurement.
{"formula": "DyVO4", "space_group": "I4_1/amd", "property": "relaxed structure and ground state", "method": {"name": "PBE", "program": "our DFT code", "in_general": "The crystal is relaxed with density functional theory in our DFT code, a plane-wave PAW code, using PBE, a GGA functional, with spin. DFT starts from a learned potential's guess (PET-MAD or PET-OMat) where that lies near the starting structure, and from the starting structure too where the guess goes far. A few collinear magnetic orders are tried wherever a moment survives, and the relaxation keeps the starting symmetry unless such an order lowers it. All this is at 0 K, for perfectly ordered crystals, without zero-point energy, spin–orbit coupling, a Hubbard U or long-range dispersion forces.", "caveats": ["Holding 4f in the core can leave false steps in formation energy against La and Lu, which keep it in the valence. We haven't measured them in PBE. A frozen 4f shell overstates the lanthanides' contraction. In our r²SCAN tests against measured cells, insulators' volumes were typically 2% too large with Pr or Nd and 1 to 2% too small with Dy to Tm, against 0.5% too large with Y, La or Lu.", "Our PAW files hold the 4f electrons of Dy in the core, as those of a trivalent ion, so its 4f moments and levels are left out unless a method treats that shell by name."]}, "notes": ["Dy is calculated as trivalent, with its 4f electrons held in the core, so their moment and levels are left out. Its PAW file is pslibrary's, regenerated by Quantum ESPRESSO 7.5's atomic code with an added f projector that was set by agreement with VASP.", "Holding 4f in the core can leave false steps in formation energy against La and Lu, which keep it in the valence. We haven't measured them in PBE. A frozen 4f shell overstates the lanthanides' contraction. In our r²SCAN tests against measured cells, insulators' volumes were typically 2% too large with Pr or Nd and 1 to 2% too small with Dy to Tm, against 0.5% too large with Y, La or Lu."], "values": {"volume_Å3_per_atom": 13.6, "density_g_per_cm3": 5.65, "formation_energy_eV_per_atom": -3.05, "band_gap_eV": 2.91, "least_direct_gap_eV": 2.91, "magnetic_order_without_4f_moments": "none"}, "structure": {"origin_choice": 2, "cell": {"a": 7.195, "c": 6.306}, "sites": [["Dy", "4a", 0, 0.75, 0.125], ["V", "4b", 0, 0.25, 0.375], ["O", "16h", 0, 0.0662, 0.2008]], "relaxed_in": "PBE", "starting_structure": "a measured one from the Crystallography Open Database", "before_relaxation": {"space_group": "I4_1/amd", "origin_choice": 2, "cell": {"a": 7.143, "c": 6.313}, "sites": [["Dy", "4a", 0, 0.75, 0.125], ["V", "4b", 0, 0.25, 0.375], ["O", "16h", 0, 0.065, 0.199]]}}, "measured": ["Measured at an unlisted temperature: a = 7.143 Å and c = 6.313 Å (Fuess and Kallel, Journal of Solid State Chemistry 5, 11, 1972; COD 1526060). The relaxed volume is 1.4% larger. In the measured cell, the relaxed fractional coordinates put every atom within 0.02 Å of its measured place."], "notes_on_the_results": {"notes": ["Relaxed DyVO₄: space group I4_1/amd, 12 atoms in the primitive cell, 13.60 Å³ per atom, 5.65 g/cm³", "Neighbours: Dy has 8 O (4 at 2.32 and 4 at 2.44 Å) [distorted DyO₈ triangular dodecahedron]. V has 4 O at 1.72 Å [VO₄ tetrahedron, angles 101 to 114°]. O has 1 V at 1.72 Å and 2 Dy at 2.32 and 2.44 Å. The shortest Dy–V distance is 3.15 Å, Dy–Dy 3.93 Å and V–V 3.93 Å.", "Formation energy: −3.050 eV per atom, from hcp Dy (space group P6_3/mmc), bcc V (space group Im-3m) and O₂ molecules.", "Magnetism: no moments survive from a start with parallel spins. Dy's 4f moment is left out, since its 4f electrons are held in the core.", "Band gap (PBE): 2.91 eV, direct, at Γ."]}, "run_times": {"this_calculation": ["Our DFT code, PBE single point, 2 runs (12 atoms): 7 s (256 k-points) and 8 s (4×4×4 k-mesh, spin-polarised) on 4 vCPUs (Intel Xeon).", "Our DFT code, PBE relaxation (12 atoms, 4×4×4 k-mesh, 6 steps): 14 s on 4 vCPUs (Intel Xeon).", "Our DFT code, PBE single point with band energies, 2 runs (12 atoms, 4×4×4 k-mesh): 4 s (bands at 60 k-points) and 4 s (bands at 9 k-points) on 4 vCPUs.", "Together these used 2.5 vCPU-minutes."]}}